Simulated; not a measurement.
{"formula": "RhPtB", "space_group": "Pmn2_1", "property": "Bader charges", "method": {"name": "r²SCAN, with Bader's analysis of the density", "program": "our DFT code", "known_error": "In our tests on over 100 crystals, our DFT code's and VASP's mean charges of an element differed by 0.01 e in the median, and by about 0.3 e at most, in perchlorates, where our DFT code's match a calculation with all the electrons."}, "notes": ["A Bader charge is not an oxidation state: in a salt it's usually smaller, and in an alloy it also counts how the atoms share the space.", "Our own script averages the atoms' charges, and gives any maximum of the density on a bond between two like atoms of a non-metal or metalloid to those atoms.", "Electrons between the atoms, as in an electride, count as an atom's unless the density has a maximum there.", "The values leave out spin–orbit coupling."], "caution": "The crystal's structure or ground state is in some doubt; see the notes after the results.", "structure": {"cell": {"a": 3.222, "b": 4.625, "c": 5.009}, "sites": [["Rh", "2a", 0, 0.1254, 0], ["Pt", "2a", 0, 0.3745, 0.4956], ["B", "2a", 0, 0.7592, 0.2517]], "relaxed_in": "r²SCAN", "starting_structure": "a calculated one from the Alexandria database"}, "values": {"mean_charges_e": {"Rh": -0.01, "Pt": -0.32, "B": 0.33}, "mean_basin_volumes_Å3": {"Rh": 14.6, "Pt": 16.9, "B": 5.8}}, "ground_state": {"method": "r²SCAN", "program": "our DFT code", "energy_above_hull_meV_per_atom": 32, "magnetic_order": "none"}, "notes_on_the_results": {"notes": ["The remaining notes are on the crystal's structure and ground state.", "The crystal lies 32 meV per atom above another structure of this formula, one from our own calculations in space group Pnma."]}, "run_times": {"this_property": ["Our DFT code, r²SCAN single point with Bader charges (6 atoms, 1,170 k-points): 52 s on 4 vCPUs (Intel Xeon)."]}}